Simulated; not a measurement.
{"material": "6 layers of WS₂, stacked as AbA BcB CaC BcB CaC BcB", "series": ["6 layers of WS₂: the stacking changes"], "method": "Plane-wave PAW DFT in VASP, with static nuclei and a dipole correction, for a free-standing stack. It's relaxed in r²SCAN+rVV10 at 380 eV and 12×12 k-points, and again in each of rev-vdW-DF2, optB86b-vdW and LDA, on that method's own lattice. The lattice is the lone layer's. HSE06-D3(BJ) gives single points on the r²SCAN+rVV10 structures, at 350 eV and 6×6 k-points. Levels are generalised Kohn–Sham ones, on the mesh and the lines of symmetry, or for HSE06 on its mesh and at the main method's edges and valleys. Spin–orbit coupling is left out unless it's named, and starts with spin were tried in r²SCAN+rVV10. Each layer's type of structure is assumed, and it may never have been made in that form. The stacking is chosen, and keeps its threefold symmetry. It needn't be the lowest. The FFT grids are set by hand, so that compared runs share them, and VASP warns wherever one is under its accurate size.", "definitions": "A stacking's letters are its planes' sites from the bottom, with capitals for the anions and a space between layers. Two layers are parallel if the sites run the same way from the first plane of each to its second. The binding energy is against the layers alone on the same lattice, per area of one interface, and a spacing is between the facing planes of atoms. The potential's step is the electrostatic potential in the vacuum above less that below, and so is positive where the dipole points up. An electron's vacuum level is that much higher below than above. The polarisation is the dipole per area, which is ε₀ times the step. The moved electrons are those that cross the middle of a gap as the layers are put together.", "known_errors": ["Against measurements, r²SCAN+rVV10's mean absolute error, as a share of their mean, is 16% for the steps of BN's and four dichalcogenides' parallel stacks of 2 to 6 layers (chiefly Wang et al., arXiv:2108.07659, and Cao et al., arXiv:2407.20303; 14 values, mostly too low; 18% in changes between like cases, with 13 of 16 the right way; mark met); 0.3% for hexagonal layers' lattice constants, against their bulk crystals' (11 values, mostly too high; 2.2% in changes between like cases, with 53 of 53 the right way; mark met); 1.6% for the distances between layers' middles, against their bulk crystals' (13 values, mostly too high; 3.4% in changes between like cases, with 67 of 67 the right way; mark met). The marks are our own, and were set beforehand.", "r²SCAN+rVV10's steps are 10% off measured ones in bilayers and 20% in thicker stacks, for BN and dichalcogenides. It puts MoS₂'s above those of WS₂, MoSe₂ and WSe₂, where the one study of all four puts it lowest.", "The LDA has no long-range dispersion. Its binding energies in an early sample of bilayers differ from r²SCAN+rVV10's by 34% (144 cases, mostly below, and 50% at worst).", "Band edges and gaps weren't checked against measurements. These methods' gaps, HSE06's included, are usually under a free layer's quasiparticle gap."], "layers": [{"layer": "WS₂", "structure": "trigonal prismatic (H)", "r²SCAN+rVV10": {"own_lattice_constant_A": 3.173, "strain_percent": 0.0, "size_of_its_own_step_V": 0.0}}], "each_layer_against_the_one_below": ["parallel", "parallel", "parallel", "parallel", "parallel"], "lattice_constant_A": {"r²SCAN+rVV10": 3.173, "rev-vdW-DF2": 3.17, "optB86b-vdW": 3.168, "LDA": 3.131}, "binding_energy_meV_per_A2": {"r²SCAN+rVV10": 22.39, "LDA": 12.1}, "spacings_from_the_bottom_A": {"r²SCAN+rVV10": [3.13, 3.119, 3.117, 3.118, 3.129], "rev-vdW-DF2": [3.052, 3.051, 3.051, 3.051, 3.051], "optB86b-vdW": [3.067, 3.065, 3.065, 3.066, 3.067], "LDA": [2.934, 2.94, 2.944, 2.942, 2.934]}, "potential's_step_mV": {"r²SCAN+rVV10": -54.9, "rev-vdW-DF2": -61.0, "optB86b-vdW": -57.6, "LDA": -79.1, "HSE06-D3(BJ)": -49.3}, "methods_agree_on_its_sign": "yes", "polarisation_pC_per_m": {"r²SCAN+rVV10": -0.486, "rev-vdW-DF2": -0.54, "optB86b-vdW": -0.51, "LDA": -0.7, "HSE06-D3(BJ)": -0.437}, "rise_of_the_mean_potential_at_the_atoms_from_each_layer_to_the_next_mV": {"r²SCAN+rVV10": [-46.4, -54.3, 54.7, -54.9, 46.1], "rev-vdW-DF2": [-52.2, -60.1, 59.8, -59.9, 51.4], "rev-vdW-DF2 with spin–orbit coupling": [-51.7, -59.6, 59.1, -59.2, 50.7], "optB86b-vdW": [-49.6, -56.7, 56.4, -56.5, 48.9], "LDA": [-67.1, -77.8, 76.7, -76.8, 66.0], "HSE06": [-41.7, -48.8, 49.0, -49.1, 41.3]}, "electrons_moved_up_across_each_gap_1e12_per_cm2": {"r²SCAN+rVV10": [1.64, 1.71, -1.75, 1.74, -1.66]}, "gap_eV": {"r²SCAN+rVV10": 1.226, "rev-vdW-DF2": 1.053, "rev-vdW-DF2 with spin–orbit coupling": 0.925, "optB86b-vdW": 1.083, "LDA": 0.925, "HSE06": 1.634}, "valence_and_conduction_edges_against_the_vacuum_above_eV": {"r²SCAN+rVV10": [-5.278, -4.052], "rev-vdW-DF2": [-5.314, -4.261], "rev-vdW-DF2 with spin–orbit coupling": [-5.309, -4.384], "optB86b-vdW": [-5.284, -4.201], "LDA": [-5.22, -4.295], "HSE06": [-5.481, -3.847]}, "their_places": {"r²SCAN+rVV10": ["Γ, with 2%, 14%, 31%, 30%, 20% and 4% on the layers from the bottom", "0.53 of the way from Γ to K, with 13%, 23%, 22%, 26%, 12% and 5% on the layers from the bottom"], "rev-vdW-DF2 with spin–orbit coupling": ["Γ, with 2%, 13%, 30%, 30%, 20% and 4% on the layers from the bottom", "0.53 of the way from Γ to K, with 17%, 24%, 20%, 24%, 10% and 5% on the layers from the bottom"], "HSE06": ["Γ, with 2%, 14%, 31%, 30%, 19% and 4% on the layers from the bottom", "K, with 100%, 0%, 0%, 0%, 0% and 0% on the layers from the bottom"]}, "r²SCAN+rVV10_structure": {"cell_A": [[2.7482, -1.5867, 0.0], [2.7482, 1.5867, 0.0], [0.0, 0.0, 49.0]], "fractional_positions": {"S": "0.0000 0.0000 0.1491; 0.0000 0.0000 0.2129; 0.3333 0.3333 0.2768; 0.3333 0.3333 0.3407; 0.6667 0.6667 0.4043; 0.6667 0.6667 0.4682; 0.3333 0.3333 0.5318; 0.3333 0.3333 0.5957; 0.6667 0.6667 0.6593; 0.6667 0.6667 0.7232; 0.3333 0.3333 0.7870; 0.3333 0.3333 0.8509", "W": "0.3333 0.3333 0.1810; 0.6667 0.6667 0.3087; 0.0000 0.0000 0.4363; 0.6667 0.6667 0.5637; 0.0000 0.0000 0.6913; 0.6667 0.6667 0.8190"}}, "run_times": ["r²SCAN+rVV10 relaxation in VASP, 3 runs (3 atoms): 62 to 104 s each on 8 vCPUs (AMD EPYC).", "r²SCAN+rVV10 relaxation in VASP (18 atoms): 947 s on 16 vCPUs (Intel Xeon).", "r²SCAN+rVV10 single point and bands in VASP (18 atoms): 335 s on 32 vCPUs (AMD EPYC).", "rev-vdW-DF2 relaxation in VASP, 2 runs (3 atoms): 58 to 80 s each on 8 vCPUs (AMD EPYC).", "rev-vdW-DF2 relaxation in VASP (18 atoms): 245 s on 16 vCPUs (Intel Xeon).", "rev-vdW-DF2 single point and bands in VASP (18 atoms): 265 s on 32 vCPUs (AMD EPYC).", "rev-vdW-DF2 single point and bands with spin–orbit coupling in VASP (18 atoms): 2,316 s on 32 vCPUs (AMD EPYC).", "optB86b-vdW relaxation in VASP, 2 runs (3 atoms): 81 to 82 s each on 8 vCPUs (AMD EPYC).", "optB86b-vdW relaxation in VASP (18 atoms): 514 s on 16 vCPUs (AMD EPYC).", "optB86b-vdW single point and bands in VASP (18 atoms): 220 s on 32 vCPUs (Intel Xeon).", "LDA relaxation in VASP, 2 runs (3 atoms): 35 to 49 s each on 8 vCPUs (AMD EPYC).", "LDA relaxation in VASP (18 atoms): 591 s on 16 vCPUs (AMD EPYC).", "LDA single point and bands in VASP (18 atoms): 200 s on 32 vCPUs (AMD EPYC).", "r²SCAN+rVV10 single points with spin in VASP (18 atoms): 2,419 s on 16 vCPUs (AMD EPYC).", "r²SCAN+rVV10 single points of the layers, together and alone, in VASP (18 atoms): 1,112 s on 16 vCPUs (AMD EPYC).", "HSE06-D3(BJ) single point in VASP (18 atoms): 2,324 s on 32 vCPUs (AMD EPYC)."]}